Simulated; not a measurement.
{"formula": "NiAgSb4", "space_group": "P2_1/c", "property": "optical response and colour of a metal", "method": {"name": "r²SCAN", "program": "dft", "known_error": "In our tests on 21 metals, its reflectance near 633 nm missed the measured one by 4 percentage points in the median, but by 19 to 28 in copper, TiN and AuAl₂, and in an earlier test by 38 in VN."}, "notes": ["The spectrum is that of independent particles, without local fields or spin–orbit coupling. The free electrons' damping isn't calculated, but taken as 0.1 eV. The transitions between bands are smeared by 0.1 eV, and their lifetimes, which would smooth peaks and dips, are left out.", "A reflectance is a flat surface's at normal incidence, and the colour is that of its mirror reflection in daylight. They and ε are means over polarisations. The film is free-standing and has that mean ε, and the sunlight is AM1.5G. The sphere is far smaller than the wavelength, and a value for a range is a mean over photon energy.", "The lowest plasmon is taken as the first energy at which ε₁ rises through zero with an ε₂ under 2, or under 5 if that zero is sharp. The strongest peak of energy loss can lie far higher. Over 8 eV ε₁ often grazes zero, so the plasmon can be many eV wide, and another zero could have counted. Its energy hasn't been tested against measurement."], "values": {"unscreened_plasma_energy_of_free_electrons_eV": 4.23, "least_unscreened_plasma_energy_over_polarisations_eV": 4.15, "polarisation_of_plasmon_and_onset": "none, as they are those of the mean ε", "lowest_plasmon_eV": 15.83, "interband_onset_eV": null, "reflectance_percent": {"450 nm": 65, "550 nm": 68, "633 nm": 67, "650 nm": 67}, "permittivity_at_633_nm": {"ε1": -10, "ε2": 34}, "interband_ε2": {"0.5 eV": 67, "0.75 eV": 60, "1 eV": 52, "1.25 eV": 46, "1.5 eV": 43, "2 eV": 33, "3 eV": 15, "5 eV": 4.6}, "plasmonic_quality_−ε1/ε2_at_633_nm": 0.29, "colour_CIELAB": {"L*": 86, "a*": -1, "b*": 2, "C*": 2}, "sunlight_absorbed_by_an_opaque_piece_percent": 32, "daylight_through_a_10_nm_film_percent": 14, "width_of_hyperbolic_range_eV": 0.0, "absorption_of_a_small_sphere_in_water_um2_per_um3": {"400 to 700 nm": 11, "700 to 1350 nm": 3.3}, "mean_interband_ε2_from_800_to_2500_nm": 53}, "structure": {"cell": {"a": 6.552, "b": 6.498, "c": 6.496, "beta": 90.5}, "sites": [["Ni", "2a", 0, 0, 0], ["Ag", "2d", 0.5, 0, 0.5], ["Sb", "4e", 0.1086, 0.1377, 0.639], ["Sb", "4e", 0.3533, 0.6165, 0.6137]], "relaxed_in": "r²SCAN", "starting_structure": "a calculated one from the Alexandria database"}, "ground_state": {"method": "r²SCAN", "program": "dft", "energy_above_hull_meV_per_atom": 100, "magnetic_order": "none"}, "notes_on_the_results": {"notes": ["The free electrons' plasma energy is 4.23 eV (4.3 along a, 4.2 along b and 4.2 perpendicular to the ab plane). With the transitions between bands, the lowest plasmon lies at 15.83 eV, where the mean ε₁ rises through zero and ε₂, with the free electrons' part, is 0.53.", "The mean ε₂ of the transitions between bands is already over 1 at 0.3 eV, the lowest energy that is looked at, so no onset is given. A clear window, in which it stays under 1 just above the plasmon, is looked for only where the plasmon lies under 5 eV.", "At 633 nm, depending on the polarisation, the reflectance runs from 66 to 69%, a contrast of 3 points.", "The absorption of a small sphere of it in water has no strong, clear peak between 0.5 and 5 eV, but rises to 115 μm² per μm³ by 5 eV. The sphere's plasmon needs ε₁ near −3.5 and a small ε₂.", "From 1.15 eV to 1.46 eV, ε₁ is negative for one polarisation and positive for another, and that is the widest of several such stretches. But to count as hyperbolic it has to be larger in size than ε₂ in both, and no such range is 0.05 eV wide. Within that stretch it comes nearest at 1.28 eV, where ε is −5.9 + 48i at 22° from a and 3.3 + 43i at 21° from c."]}, "run_times": {"this_property": ["r²SCAN single point with independent-particle optics (12 atoms, 240 k-points, 120-point k-mesh for the optics, 188 bands, k·p interpolation between the k-points): 72 s on 16 vCPUs (Intel Xeon)."]}}